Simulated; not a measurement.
{"fragment": "CHCHCHCHCC", "formula": "C6H4", "face": "Rh(100)", "about": "Part of a network of reactions for the thermal atomic layer deposition of Rh on itself. The slab was cut from the crystal at rev-vdW-DF2's lattice (a = 3.811 Å), and is 7.6 Å thick, with its lowest 60% of atoms held. In rev-vdW-DF2 its surface energy is 14% above that of the lowest face that was tried, (111). In rev-vdW-DF2's tests of this slab with Cl, CO and an adatom, a finer k-mesh than the energies' moved an energy of adsorption by up to 0.01 eV (0.6%), a wider cell (where the site was the same) by 0.007 eV (0.4%), and more held layers by 0.02 eV (1.1%), where the percentages are of those energies' mean size.", "method": "Plane-wave PAW DFT. rev-vdW-DF2 made the structures and vibrations, from starts that learned potentials proposed, and r²SCAN+rVV10, optB88-vdW and RPBE are single points on those structures. optB88-vdW is close kin to rev-vdW-DF2, so their agreement shows little, and RPBE has no dispersion, so it binds large fragments too weakly. A star marks what is adsorbed. Each fragment is alone in its cell on a clean face, where a film that grows is crowded and rough. Energies are electronic, with no zero-point energy unless they say so. The slab is Rh80, with its lowest 48 atoms held, in a cell of 1.16 nm² by 25 Å, with a dipole correction. Its k-mesh is 2×2 shifted for structures and 3×3 for energies, which are extrapolated from a Gaussian smearing of 0.2 eV. Each energy had a search for lower electronic states. rev-vdW-DF2's also tested for a magnet, and the other methods have spin only where it found one. Free molecules and solids were relaxed in rev-vdW-DF2 too, in cells and meshes of their own, and each method has one cutoff for them and the slab. Atoms count as bonded within 1.22 times the sum of their covalent radii plus 0.1 Å, and hollows of different stacking aren't told apart. Wavenumbers are with the slab held still, so by the reduced mass the stretch of a bond to one of its atoms is too low, by up to about half where that atom is much the lighter.", "search": "The learned potential PET-MAD relaxed 112 starts, which were made by docking it at random sites. It then tried 96 changes to the lowest. Another learned potential relaxed 144 more starts. DFT relaxed 5 of the proposed structures.", "known_errors": ["Against 9 binding energies of H, O and small molecules on Ru, Rh and Ir, derived from measurements, the mean absolute error was 0.33 eV (29% of the mean size) in rev-vdW-DF2, 0.49 (43%) in r²SCAN+rVV10, 0.33 (29%) in optB88-vdW and 0.29 (25%) in RPBE. In rev-vdW-DF2, all of them were too strong. RPBE's error is mostly that of NH₃ and two alkanes, which it binds too weakly or not at all. In rev-vdW-DF2, 7 differences between them of over 0.2 eV (0.61 on average) were 25% off, and 100% had the right sign. So rev-vdW-DF2 missed our pass mark (0.2 eV and 25%, with differences under 50% off and 85% right in sign). Trends between faces are barely tested. No measured case had a halogen, a precursor or a large ligand, or was on Mo or a compound.", "A random 75 early fragments were searched again, about three times as hard and from another seed. In rev-vdW-DF2 that found a state over 0.1 eV lower (3% of a mean formation energy) in 6 of them, by at most 0.8 eV. The larger ones among them had had about 50 to 65 starts on PET-MAD, where later ones have 112."], "first_starts_that_became_something_else_on_PET-MAD": {"CCHCHCHCC* + H*": 5, "CHCCHCHCC* + H*": 5, "cyclo[CCCHCHCHCH]*": 3, "cyclo[C(C)CHCHCHCH]*": 2, "others": 1}, "formation_energy_eV": {"reaction": "6 CH4(g) → CHCHCHCHCC* + 10 H2(g)", "rev-vdW-DF2": 5.17, "r²SCAN+rVV10": 5.65, "optB88-vdW": 5.34, "RPBE": 7.43, "range": "2.26 eV, 38% of their mean size (0.48 eV without RPBE)", "signs": "agree"}, "in_rev-vdW-DF2": {"bonded": "C to 4 Rh; C to 2 Rh (×2); C to 1 Rh (×3)", "bonds_to_the_slab_Å": {"C1–Rh(s)": [1.96, 1.97, 2.45, 2.48], "C2–Rh(s)": [2.03, 2.11], "C3–Rh(s)": [2.16], "C5–Rh(s)": [2.21], "C7–Rh(s)": [2.21], "C9–Rh(s)": [2.03, 2.05]}, "own_bonds_Å": {"C1–C2": 1.39, "C2–C3": 1.43, "C3–C5": 1.46, "C5–C7": 1.46, "C7–C9": 1.43}, "bader_charge_e": -0.65, "bader_charges_e": {"C1": -0.27, "C2": -0.23, "C3": -0.04, "C5": -0.07, "C7": -0.07, "C9": -0.21}, "work_function_eV": {"clean": 5.37, "with_it": 4.77}, "d_band_centre_of_the_bonded_atoms_when_clean_eV": -1.7, "largest_move_of_a_slab_atom_Å": 0.34, "wavenumbers_cm-1": "117 189 303 318 351 404 433 443 475 508 542 570 729 740 795 822 864 889 969 1042 1106 1182 1265 1334 1355 1427 2973 3016 3030 3042", "poses_and_their_eV_above_it_on_the_structures_mesh": [["C to 4 Rh; C to 2 Rh (×2); C to 1 Rh (×3)", 0.0], ["C to 4 Rh; C to 2 Rh (×3); C to 1 Rh (×2); H to 1 Rh", 0.21], ["C to 4 Rh; C to 2 Rh (×2); C to 1 Rh (×3)", 0.33]], "structure_Å": "C1 0.00 0.00 1.11; C2 -1.31 0.01 1.58; C3 -2.23 -0.94 2.09; H4 -1.87 -1.78 2.71; C5 -3.67 -0.66 2.11; H6 -4.28 -1.34 2.72; C7 -4.08 0.74 2.13; H8 -4.96 0.97 2.75; C9 -3.27 1.82 1.68; H10 -3.30 2.79 2.20; Rh(s) -1.72 -1.38 0.04; Rh(s) -1.79 1.52 0.31; Rh(s) 1.03 -1.32 0.09; Rh(s) 0.95 1.40 0.11; Rh(s) -4.38 -1.26 0.11; Rh(s) -4.49 1.45 0.07"}, "run_times": ["a search for a fragment's poses with the learned potential PET-MAD (90 atoms): 888 s on 16 vCPUs (AMD EPYC).", "relaxations with a learned potential, and not DFT (90 atoms): 32 s on one shared H100.", "rev-vdW-DF2 relaxation of a slab, 6 runs (80 to 90 atoms): 67 to 544 s each on 16 vCPUs (AMD EPYC, Intel Xeon).", "rev-vdW-DF2 single point on a slab, with a search for lower electronic states, 3 runs (80 to 90 atoms): 36 to 849 s each on 16 vCPUs (AMD EPYC, Intel Xeon).", "r²SCAN+rVV10 single point on a slab, with a search for lower electronic states, 2 runs (80 to 90 atoms): 157 to 435 s each on 16 vCPUs (AMD EPYC, Intel Xeon).", "optB88-vdW single point on a slab, with a search for lower electronic states, 2 runs (80 to 90 atoms): 129 to 164 s each on 16 vCPUs (Intel Xeon).", "RPBE single point on a slab, with a search for lower electronic states, 2 runs (80 to 90 atoms): 126 to 153 s each on 16 vCPUs (Intel Xeon).", "rev-vdW-DF2 force constants of an adsorbate by finite differences in the DFT code, 2 runs (90 atoms): 869 to 2,139 s each on 16 vCPUs (Intel Xeon)."]}